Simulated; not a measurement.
{"formula": "Ca7Mg6Si14", "space_group": "P6/mmm", "property": "electric field gradients and quadrupole couplings", "method": {"name": "r²SCAN", "program": "dft", "known_error": "In our tests on 74 crystals, 83 quadrupole couplings of various elements lay typically 10% from the measured ones, and within 25% four times in five, though small ones can be far off."}, "notes": ["The gradients are for atoms at rest. Vzz is the tensor's principal value of largest size. A coupling is the size of eQVzz/h, for the isotope's tabulated quadrupole moment Q (Stone, IAEA, INDC(NDS)-0833, 2021). A site's number counts its element's sites in the structure's order."], "caution": "Some of these results are doubtful; see the notes after them.", "structure": {"cell": {"a": 12.909, "c": 4.205}, "sites": [["Ca", "1a", 0, 0, 0], ["Ca", "6l", 0.186, 0.372, 0], ["Mg", "6m", 0.4142, 0.8284, 0.5], ["Si", "2c", "1/3", "2/3", 0], ["Si", "6k", 0.1803, 0, 0.5], ["Si", "6k", 0.3557, 0, 0.5]], "relaxed_in": "r²SCAN", "starting_structure": "a calculated one from the Materials Project"}, "values": {"sites": {"Ca1": {"Vzz_1e21_V_per_m2": 1.09, "asymmetry": 0.0, "isotope": "43Ca", "quadrupole_coupling_size_MHz": 1.08, "highest_NQR_line_MHz": 0.23}, "Ca2": {"Vzz_1e21_V_per_m2": 1.14, "asymmetry": 0.98, "isotope": "43Ca", "quadrupole_coupling_size_MHz": 1.12, "highest_NQR_line_MHz": 0.216}, "Mg": {"Vzz_1e21_V_per_m2": 0.41, "asymmetry": 0.05, "Vzz_axis": "along c", "isotope": "25Mg", "quadrupole_coupling_size_MHz": 1.99, "highest_NQR_line_MHz": 0.597}, "Si1": {"Vzz_1e21_V_per_m2": null}, "Si2": {"Vzz_1e21_V_per_m2": 1.45, "asymmetry": 0.41}, "Si3": {"Vzz_1e21_V_per_m2": -3.3, "asymmetry": 0.19}}}, "ground_state": {"method": "r²SCAN", "program": "dft", "energy_above_hull_meV_per_atom": 51, "magnetic_order": "none"}, "notes_on_the_results": {"notes": ["In 10²¹ V/m², Vzz comes out as −0.02 (asymmetry 0.00) at Si1. That isn't given as a value, since it changes much with the k-points.", "At Ca1, Ca2, Si2 and Si3, a coarser mesh of k-points may change the gradient by up to a quarter, or by 0.04 × 10²¹ V/m² where it is small.", "Where the asymmetry is near 1, Vzz's sign and axis say little."]}, "run_times": {"this_property": ["r²SCAN single point with electric field gradients, 2 runs (27 atoms): 18 s (192 k-points) and 27 s (160 k-points) on 16 vCPUs (Intel Xeon)."]}}